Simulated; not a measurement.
{"formula": "Ta2V3Mo4", "space_group": "C2/m", "property": "Bader charges", "method": {"name": "r²SCAN, with Bader's analysis of the density", "program": "our DFT code", "known_error": "In our tests on over 100 crystals, our DFT code's and VASP's mean charges of an element differed by 0.01 e in the median, and by about 0.3 e at most, in perchlorates, where our DFT code's match a calculation with all the electrons."}, "notes": ["Sites are numbered by element in the order of the structure's list, and are given only where an element's atoms differ by 0.05 e or more.", "A Bader charge is not an oxidation state: in a salt it's usually smaller, and in an alloy it also counts how the atoms share the space.", "Our own script averages the atoms' charges, and gives any maximum of the density on a bond between two like atoms of a non-metal or metalloid to those atoms.", "Electrons between the atoms, as in an electride, count as an atom's unless the density has a maximum there.", "The values leave out spin–orbit coupling."], "caution": "The crystal's structure or ground state is in some doubt; see the notes after the results.", "structure": {"cell": {"a": 9.386, "b": 4.47, "c": 8.034, "beta": 125}, "sites": [["Ta", "4i", 0.3344, 0, 0.9958], ["V", "2a", 0, 0, 0], ["V", "4i", 0.3336, 0, 0.3372], ["Mo", "4i", 0.0037, 0, 0.3376], ["Mo", "4i", 0.3322, 0, 0.6603]], "relaxed_in": "r²SCAN", "starting_structure": "a calculated one from the Alexandria database"}, "values": {"mean_charges_e": {"Ta": 0.08, "V": 0.57, "Mo": -0.47}, "charges_of_unlike_sites_e": {"V1": 0.49, "V2": 0.61, "Mo1": -0.44, "Mo2": -0.5}, "mean_basin_volumes_Å3": {"Ta": 16.9, "V": 11.6, "Mo": 17.4}}, "ground_state": {"method": "r²SCAN", "program": "our DFT code", "energy_above_hull_meV_per_atom": 92, "magnetic_order": "antiferromagnetic", "kind_of_order_is_decided_in_this_method": false}, "notes_on_the_results": {"notes": ["The remaining notes are on the crystal's structure and ground state.", "The magnetic order is undecided, since the lowest states are too close to rank with confidence. DFT often gives a metal weak moments that the real one lacks, so this one's may not be real."]}, "run_times": {"this_property": ["Our DFT code, r²SCAN single point with Bader charges (18 atoms, 324 k-points, spin-polarised): 2.3 min on 16 vCPUs (AMD EPYC)."]}}